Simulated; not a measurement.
{"formula": "CaP3", "space_group": "P-1", "property": "electron–phonon coupling and superconductivity", "method": {"name": "An attempt at harmonic phonons and their coupling to the electrons by linear response in r²SCAN, without spin–orbit coupling", "program": "dft", "known_error": "In our tests on 39 superconductors it gave 0.3 to 5.5 times the measured transition temperature, and typically 1.3 times, on 20 its λ was typically 1.5 times the value inferred from experiment, and a few metals that hardly superconduct, or don't, got transitions of up to 12 K."}, "caution": "The crystal's structure or ground state is in some doubt; see the notes after the results.", "values": {"electron_phonon_coupling_lambda": null, "superconducting_temperature_K": null}, "structure": {"cell": {"a": 5.592, "b": 5.658, "c": 5.682, "alpha": 69.72, "beta": 79.83, "gamma": 75.07}, "sites": [["Ca", "2i", 0.1775, 0.1404, 0.1447], ["P", "2i", 0.0993, 0.2999, 0.5967], ["P", "2i", 0.3729, 0.675, 0.8933], ["P", "2i", 0.4936, 0.3036, 0.4994]], "relaxed_in": "r²SCAN", "starting_structure": "a calculated one from the Materials Project"}, "ground_state": {"method": "r²SCAN", "program": "dft", "energy_above_hull_meV_per_atom": 0, "magnetic_order": "none"}, "notes_on_the_results": {"notes": ["No value is given. On its mesh of k-points, and without spin–orbit coupling, r²SCAN gives it a gap of about 0.3 eV, so the linear response wasn't started. The crystal may be a semiconductor, or a semimetal whose small pockets that mesh misses.", "The remaining notes are on the crystal's structure and ground state.", "The ground state's bands, in r²SCAN, touch or overlap only slightly, and that functional can close a real gap."]}, "run_times": {"this_property": ["r²SCAN single point (8 atoms, 4×4×4 k-mesh): 7 s on 4 vCPUs (AMD EPYC).", "r²SCAN single point (8 atoms, 252 k-points): 7 s on 16 vCPUs (AMD EPYC).", "r²SCAN relaxation (8 atoms, 252 k-points, 6 steps): 12 s on 16 vCPUs (AMD EPYC).", "Together these used 5.5 vCPU-minutes."]}}